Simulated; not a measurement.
{"formula": "Ca4IrO6", "space_group": "R-3c", "property": "a calculation that gave no result", "of": {"calculation": "a search for hops in a learned potential", "settings": {"ion": "O", "by": "interstitial"}}, "method": {"name": "a search for hops in a learned potential, for the crystal as relaxed in r²SCAN", "program": "UPET 0.3.1, and the DFT code"}, "notes": ["The remaining notes are on the crystal's structure and ground state.", "The ground state's two gaps alone don't show whether spin–orbit coupling has inverted the bands.", "Without a U, r²SCAN can turn an insulating oxide or halide with moments into a metal.", "The magnetic orders were compared without spin–orbit coupling, which is strong on Ir, and can change which is lowest.", "r²SCAN can give a metal moments that are too large, or that the real one lacks, and can choose the wrong order."], "caution": "The crystal's structure or ground state is in some doubt; see the notes after the results.", "structure": {"cell": {"a": 9.328, "c": 11.144}, "sites": [["Ca", "6a", 0, 0, 0.25], ["Ca", "18e", 0.3615, 0, 0.25], ["Ir", "6b", 0, 0, 0], ["O", "36f", 0.0321, 0.1918, 0.3959]], "relaxed_in": "r²SCAN", "starting_structure": "a measured one from the Crystallography Open Database"}, "ground_state": {"method": "r²SCAN", "program": "dft", "energy_above_hull_meV_per_atom": 30, "magnetic_order": "ferromagnetic", "kind_of_order_is_decided_in_this_method": false}, "notes_on_the_results": {"notes": ["No barrier is given for interstitial O, since the search in the learned potential failed to reach the saddle of a hop that may decide the barrier. So DFT had no sound path to calculate. The search ran in the learned potential PET-OMat, in a supercell of 66 atoms that repeats every 9.3 Å, with the crystal's lattice held. The interstitial and its saddles were then relaxed again in a cell of 198 atoms (14.5 Å), whose energies are given. The interstitial can rest in several forms. Form A is at (0.30, 0.12, 0.14), with 3 Ca at 2.23 to 2.60 Å and 1 O at 1.52 Å. Form B, which is 0.30 eV higher, is at (0.17, 0.43, 0.00), with 3 Ca at 2.16 to 2.24 Å and 1 O at 1.46 Å. Form C, which is 0.55 eV higher, is at (0.02, 0.28, 0.10), with 3 Ca at 2.19 to 2.43 Å, 1 O at 1.46 Å and 1 more O at 2.16 Å. Energies are counted from the interstitial's lowest form. The interstitial's lowest hops are one from form A to form B, in which 2 atoms move, but not in step, by 3.54 and 1.02 Å, with its saddle at 1.09 eV; one from form B to form B, in which 2 atoms move together, by 2.47 and 1.12 Å, at 1.09 eV; one from form B to form C, in which 2 atoms move together, by 3.00 and 1.12 Å, at 1.09 eV; one from form A to form B, in which 2 atoms move together, by 1.12 and 1.02 Å, at 1.09 eV; one from form B to form B, in which 2 atoms move together, by 2.76 and 1.12 Å, at 1.09 eV. Of 58 candidate hops, 8 were followed to a saddle. As the potential relaxes them, without DFT, the hops that it followed to a saddle cross the crystal along ⟨−1 1 1⟩ at 1.09 eV, which is at best an upper limit. That figure doesn't count as a value. Halfway along, and roughly relaxed by the potential in the smaller cell, 2 hops whose saddles weren't reached lie at 0.03 eV and 0.41 eV. The search broke down there, so that is no result. Their bands had their highest images at 10.87 eV and 2.66 eV when given up, which is no result either. Every barrier, place, length and energy here, but the perfect crystal's, comes from structures that the learned potential relaxed and DFT didn't. Fixed settings of the search for hops, unless a run says otherwise: BFGS relaxes the defect's forms to 0.015 eV/Å or for 150 steps, whichever comes first. Each hop is first relaxed halfway along, in up to 5 of the roomiest ways past the atoms in between. Only hops that may bear on a barrier, and a few more, get a band, by one of those ways. Another way gets one only if its middle lies below that band's top, so a lower way can be missed. A band starts with 5 to 9 images between its ends, and has springs of 1 eV/Å² and the improved tangent. FIRE moves it to 0.3 eV/Å or for 25 steps, and then, with its top image climbing and looser limits for the others, to 0.04 eV/Å or for 80 steps. A band that passes a resting place is split there. A top image that hasn't settled is then moved on its own, by BFGS. A hop is given up if its ends relax to other places, if over 0.12 eV/Å is left on its top image, or if an atom jumps over 2.2 Å between images. In a larger cell BFGS relaxes each form and saddle to 0.01 eV/Å or for 110 steps, with a saddle kept from moving along its band. Any band still running 120 minutes into the search is stopped, and so is any relaxation at 180 minutes. Within one search, any second potential only recalculates the energies, with no atom moved, and its figures aren't given here.", "The remaining notes are on the crystal's structure and ground state.", "The magnetic order is undecided, since the lowest states are too close to rank with confidence.", "A distortion to a lower symmetry strains the crystal by up to 1.0% and shifts atoms by up to 0.03 Å, which is averaged out in the structure that is given."]}, "run_times": {"this_calculation": ["The learned potential PET-OMat, relaxations and nudged elastic bands for an interstitial's hops, then single points of the smaller cell in MACE-MPA-0 (67 atoms, at least 8 paths, minima and saddles relaxed again with 199 atoms): 58 min on 16 vCPUs (Intel Xeon)."]}}